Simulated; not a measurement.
{"formula": "La6ReCl10", "space_group": "P1", "property": "electric field gradients and quadrupole couplings", "method": {"name": "r²SCAN+rVV10", "program": "dft", "known_error": "In our tests on 74 crystals, none a known magnet or with a U, 83 quadrupole couplings lay typically 10% from the measured ones, but small ones can be far off, and in four salts with nearly degenerate d orbitals Fe's Mössbauer splittings were mostly 1.6 to 3 times too large."}, "notes": ["The gradients are for atoms at rest. Vzz is the tensor's principal value of largest size. A coupling is the size of eQVzz/h, for the isotope's tabulated quadrupole moment Q (Stone, IAEA, INDC(NDS)-0833, 2021). A site's number counts its element's sites in the structure's order. The gradients are calculated with harder PAW data than usual, which can change the gradients at elements other than Re by about a tenth.", "Spin–orbit coupling is left out, which can move the gradients at and beside Re. In our tests it moved some heavy elements' by next to nothing, and Bi's in Bi₂Se₃ by over half.", "The gradients are those of the magnetic state, whose order, uneven filling of the orbitals or slight distortion can give a site a gradient or an asymmetry that the structure's symmetry forbids. Where it makes a site's atoms differ, the largest is given. An NQR line leaves out the hyperfine field of that order, which would split it.", "The remaining notes are on the crystal's structure and ground state.", "r²SCAN+rVV10 can choose the wrong magnetic order, or give one to a crystal that really has none."], "caution": "Some of these results are doubtful; see the notes after them.", "values": {"sites": {"La1": {"Vzz_1e21_V_per_m2": 4.0, "asymmetry": 0.86, "isotope": "139La", "quadrupole_coupling_size_MHz": 19.9, "highest_NQR_line_MHz": 3.93}, "La2": {"Vzz_1e21_V_per_m2": 6.3, "asymmetry": 0.92, "isotope": "139La", "quadrupole_coupling_size_MHz": 31.4, "highest_NQR_line_MHz": 6.1}, "La3": {"Vzz_1e21_V_per_m2": -10.8, "asymmetry": 0.78, "isotope": "139La", "quadrupole_coupling_size_MHz": 53.7, "highest_NQR_line_MHz": 10.8}, "La4": {"Vzz_1e21_V_per_m2": 3.95, "asymmetry": 0.77, "isotope": "139La", "quadrupole_coupling_size_MHz": 19.7, "highest_NQR_line_MHz": 3.95}, "La5": {"Vzz_1e21_V_per_m2": -7.57, "asymmetry": 0.68, "isotope": "139La", "quadrupole_coupling_size_MHz": 37.7, "highest_NQR_line_MHz": 7.68}, "La6": {"Vzz_1e21_V_per_m2": -7.1, "asymmetry": 0.68, "isotope": "139La", "quadrupole_coupling_size_MHz": 35.4, "highest_NQR_line_MHz": 7.21}, "Re": {"Vzz_1e21_V_per_m2": -73.5, "asymmetry": 0.75, "Vzz_axis": "at 90° to its shortest bond (to La)", "isotope": "187Re", "quadrupole_coupling_size_MHz": 3448, "highest_NQR_line_MHz": 950}, "Cl1": {"Vzz_1e21_V_per_m2": -4.41, "asymmetry": 0.46, "isotope": "35Cl", "quadrupole_coupling_size_MHz": 8.71, "highest_NQR_line_MHz": 4.51}, "Cl2": {"Vzz_1e21_V_per_m2": -3.11, "asymmetry": 0.13, "isotope": "35Cl", "quadrupole_coupling_size_MHz": 6.14, "highest_NQR_line_MHz": 3.08}, "Cl3": {"Vzz_1e21_V_per_m2": -3.19, "asymmetry": 0.09, "isotope": "35Cl", "quadrupole_coupling_size_MHz": 6.3, "highest_NQR_line_MHz": 3.16}, "Cl4": {"Vzz_1e21_V_per_m2": -4.45, "asymmetry": 0.55, "isotope": "35Cl", "quadrupole_coupling_size_MHz": 8.8, "highest_NQR_line_MHz": 4.61}, "Cl5": {"Vzz_1e21_V_per_m2": -4.28, "asymmetry": 0.66, "isotope": "35Cl", "quadrupole_coupling_size_MHz": 8.45, "highest_NQR_line_MHz": 4.52}, "Cl6": {"Vzz_1e21_V_per_m2": -3.35, "asymmetry": 0.41, "isotope": "35Cl", "quadrupole_coupling_size_MHz": 6.62, "highest_NQR_line_MHz": 3.4}, "Cl7": {"Vzz_1e21_V_per_m2": -1.37, "asymmetry": 0.62, "isotope": "35Cl", "quadrupole_coupling_size_MHz": 2.7, "highest_NQR_line_MHz": 1.44}, "Cl8": {"Vzz_1e21_V_per_m2": -1.36, "asymmetry": 0.38, "isotope": "35Cl", "quadrupole_coupling_size_MHz": 2.69, "highest_NQR_line_MHz": 1.38}, "Cl9": {"Vzz_1e21_V_per_m2": -3.41, "asymmetry": 0.4, "isotope": "35Cl", "quadrupole_coupling_size_MHz": 6.74, "highest_NQR_line_MHz": 3.46}, "Cl10": {"Vzz_1e21_V_per_m2": -4.2, "asymmetry": 0.7, "isotope": "35Cl", "quadrupole_coupling_size_MHz": 8.29, "highest_NQR_line_MHz": 4.47}}}, "structure": {"cell": {"a": 7.57, "b": 8.962, "c": 8.952, "alpha": 110.25, "beta": 111.87, "gamma": 98.77}, "sites": [["La", "1a", 0, 0, 0], ["La", "1a", 0.1371, 0.366, 0.8778], ["La", "1a", 0.3058, 0.7957, 0.779], ["La", "1a", 0.4445, 0.1566, 0.6548], ["La", "1a", 0.5868, 0.2747, 0.1979], ["La", "1a", 0.8588, 0.8789, 0.4567], ["Re", "1a", 0.2255, 0.071, 0.8263], ["Cl", "1a", -0.0038, 0.6596, 0.862], ["Cl", "1a", 0.1399, 0.887, 0.3093], ["Cl", "1a", 0.3062, 0.2698, 0.3446], ["Cl", "1a", 0.4385, 0.4954, 0.7891], ["Cl", "1a", 0.4783, 0.5768, 0.2227], ["Cl", "1a", 0.6094, 0.8707, 0.6548], ["Cl", "1a", 0.6763, 0.9515, 0.1251], ["Cl", "1a", 0.7713, 0.2044, 0.5323], ["Cl", "1a", 0.8368, 0.287, 0.9998], ["Cl", "1a", 0.9649, 0.5775, 0.4303]], "relaxed_in": "r²SCAN+rVV10", "starting_structure": "a guess, made by putting other elements into another crystal's structure, and relaxing or resizing it with learned potentials"}, "ground_state": {"method": "r²SCAN+rVV10", "program": "dft", "energy_above_hull_meV_per_atom": 19, "magnetic_order": "ferromagnetic", "kind_of_order_is_decided_in_this_method": false}, "notes_on_the_results": {"notes": ["By Löwdin's projections, Re's d orbitals hold 6.18 electrons, and dxy + dx²−y² − (dxz + dyz)/2 − dz² is 0.00, with z along the axis of Vzz. These counts move charge from anions to cations, so they compare only between sites with like neighbours, and to about 0.03 electron. A positive imbalance makes Vzz more positive, but uneven p orbitals, which aren't counted, often outweigh it.", "Where the asymmetry is near 1, Vzz's sign and axis say little.", "The remaining notes are on the crystal's structure and ground state.", "In r²SCAN+rVV10, a gap as narrow as this crystal's is often half the real one, or less."]}, "run_times": {"this_property": ["r²SCAN+rVV10 single point with electric field gradients (17 atoms, 96 k-points, spin-polarised, 800 eV cutoff): 12 min on 16 vCPUs (Intel Xeon).", "r²SCAN+rVV10 single point (17 atoms, 96 k-points, spin-polarised): 1.7 min on 16 vCPUs (AMD EPYC).", "Together these used 3.7 vCPU-hours."]}}